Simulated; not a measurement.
{"material": "Si₀.₈₇₅Sn₀.₁₂₅/Si₀.₀₃₁₂₅Ge₀.₉₆₈₇₅ on Ge(001)", "family": "junctions of silicon, germanium and tin", "design": {"substrate": "Ge", "face": "001", "first": "Si0.875Sn0.125", "second": "Si0.03125Ge0.96875"}, "junction": "Si₀.₈₇₅Sn₀.₁₂₅/Si₀.₀₃₁₂₅Ge₀.₉₆₈₇₅ on Ge(001)", "substrate": "Ge", "face": "001", "method": "VASP 6.6.1, with our DFT code for larger cells. Each layer is strained to the substrate's lattice and relaxed in r²SCAN+rVV10. Its band edges are HSE06's, plus the shift that spin–orbit coupling gives the valence edge in r²SCAN. A superlattice of the two, relaxed in r²SCAN, lines them up. An alloy's conduction edge is the centre of its lowest unfolded valley. An alloy's valence edge comes from the centre of its cell's three top levels, split again by the standard three-band formula, with its parents' calculated splitting under this strain and the cell's own strength of spin–orbit coupling. For both layers, our DFT code then relaxed the small cell and several random ones of 256 atoms in r²SCAN+rVV10, under the same strain, and calculated their levels in HSE06. The random cells' mean edges take the place of the small cell's. They are lined up with that cell by the mean potential at their atoms. The two programs' energies are matched at the small cell's highest filled and lowest empty levels, and our DFT code's unfolded weights are scaled to match VASP's in the small cell. The superlattice, the spin–orbit shift and the structures that are shown are the small cell's. In each random cell, the top levels that the strain leaves within 0.1 eV of the highest are averaged and split again, and a valley's centre leaves out levels over 1 eV above its median.", "check_against_measurements": {"summary": "Against 19 measured junctions on (001), the barrier for holes missed by 0.10 eV on average, which passed narrowly. Most were measured by only one laboratory each, 17 have pure silicon as one side, and only three differ in tin, by up to 10%. The four barriers for electrons all join silicon to alloys with at most 35% germanium, so those in germanium-rich or tin alloys are unchecked, as are junctions of germanium with its tin alloys, the (110) face and the gaps.", "properties": {"barrier for holes": {"bar": "met", "least_change_taken_as_resolved": "0.2 eV"}, "barrier for electrons": {"bar": "missed, with only four measured junctions against the six needed, though those were 0.05 eV off on average", "least_change_taken_as_resolved": "0.2 eV"}}}, "limits": "The atoms are at rest and the interfaces abrupt. Each layer is taken as coherent and uniform, whether or not it could be grown so. This method's gaps are mostly too small, by up to about 0.3 eV in cubic III–V compounds, 0.5 in cubic II–VI ones and 0.9 in ZnO, so it can close a narrow gap that is really open. The random cells' standard errors are only from the scatter between them, and their edges aren't known to have converged with their size. A widely spread valley's centre is only a rough stand-in for a band edge, since real states lie below it. It depends a little on how the two programs' energies are matched, and on how far up its levels are counted. Alloys of very unlike anions can have partly localised states above their valence edge. The check against measurements was made without the larger cells, so it doesn't test that step.", "definition": "A barrier is the step in energy that a carrier meets in passing from the first layer into the second, as the mean of the superlattice's two interfaces. For electrons it is the second layer's conduction edge less the first's, and for holes the first layer's valence edge less the second's.", "barriers_eV": {"HSE06": {"electrons": 0.454, "holes": -0.383}, "HSE06 with spin–orbit coupling": {"electrons": 0.454, "holes": -0.444}}, "alignment_as_calculated": "of type II, with electrons in the first layer and holes in the second, whose edges lie 0.29 eV apart", "first_layer": {"material": "Si0.875Sn0.125", "cell": "one special quasirandom structure of 32 atoms, and 4 random cells of 256 for its edges", "unstrained_a_by_Vegards_law_A": 5.569, "mean_strain_in_plane_percent": 1.45, "strain_along_growth_axis_percent": -1.25, "mean_tensile_stress_in_plane_GPa": 2.4, "mean_bond_lengths_A": {"Si–Si": 2.387, "Si–Sn": 2.549, "Sn–Sn": 2.704}, "band_gap_eV": {"HSE06": 0.76, "HSE06 with spin–orbit coupling": 0.733}, "standard_errors_of_the_random_cells_mean_eV": {"valence_edge": 0.008, "conduction_edge": 0.003, "gap": 0.007}, "HSE06_valleys_above_conduction_edge_eV": {"Δ": [0.23, 0.23, 0.0], "X": [0.34, 0.34, 0.15], "L": [0.81, 0.81, 0.81, 0.81], "Γ": [1.9]}, "splitting_of_top_two_valence_bands_from_its_parents_under_this_strain_eV": 0.15, "small_cells_own_highest_level_above_the_valence_edge_eV": 0.033, "structure_before_relaxing": {"cell_A": [[7.99, 0.0, 0.0], [0.0, 7.99, 0.0], [0.0, 0.0, 10.988]], "symbols": ["Si", "Si", "Si", "Si", "Si", "Si", "Si", "Si", "Si", "Si", "Si", "Si", "Si", "Si", "Si", "Si", "Si", "Si", "Si", "Sn", "Si", "Sn", "Si", "Sn", "Si", "Si", "Si", "Si", "Si", "Si", "Sn", "Si"], "positions_A": [[0.0, 0.0, 0.687], [1.998, 0.0, 2.06], [1.998, 1.998, 3.434], [0.0, 1.998, 4.807], [0.0, 0.0, 6.181], [1.998, 0.0, 7.554], [1.998, 1.998, 8.928], [0.0, 1.998, 10.301], [0.0, 3.995, 0.687], [1.998, 3.995, 2.06], [1.998, 5.993, 3.434], [0.0, 5.993, 4.807], [0.0, 3.995, 6.181], [1.998, 3.995, 7.554], [1.998, 5.993, 8.928], [0.0, 5.993, 10.301], [3.995, 0.0, 0.687], [5.993, 0.0, 2.06], [5.993, 1.998, 3.434], [3.995, 1.998, 4.807], [3.995, 0.0, 6.181], [5.993, 0.0, 7.554], [5.993, 1.998, 8.928], [3.995, 1.998, 10.301], [3.995, 3.995, 0.687], [5.993, 3.995, 2.06], [5.993, 5.993, 3.434], [3.995, 5.993, 4.807], [3.995, 3.995, 6.181], [5.993, 3.995, 7.554], [5.993, 5.993, 8.928], [3.995, 5.993, 10.301]]}, "structure_after_relaxing": {"cell_A": [[7.99, 0.0, 0.0], [0.0, 7.99, 0.0], [0.0, 0.0, 10.999]], "symbols": ["Si", "Si", "Si", "Si", "Si", "Si", "Si", "Si", "Si", "Si", "Si", "Si", "Si", "Si", "Si", "Si", "Si", "Si", "Si", "Sn", "Si", "Sn", "Si", "Sn", "Si", "Si", "Si", "Si", "Si", "Si", "Sn", "Si"], "positions_A": [[0.022, -0.0, 0.688], [1.962, -0.016, 2.089], [1.883, 2.011, 3.317], [0.04, 2.011, 4.75], [0.131, -0.009, 6.032], [1.947, -0.039, 7.556], [1.886, 1.997, 8.835], [0.029, 2.025, 10.323], [0.043, 4.007, 0.712], [1.963, 4.008, 2.09], [1.976, 5.968, 3.437], [0.022, 5.975, 4.778], [0.025, 4.002, 6.128], [1.963, 4.027, 7.563], [1.967, 5.988, 8.972], [0.131, 5.984, 10.435], [3.975, -0.088, 0.812], [6.03, -0.037, 2.063], [6.11, 1.994, 3.343], [3.962, 2.007, 4.761], [3.849, -0.114, 6.164], [6.025, 0.069, 7.463], [6.119, 2.125, 8.925], [3.981, 2.018, 10.327], [3.96, 4.089, 0.838], [6.032, 4.03, 2.067], [6.016, 5.992, 3.465], [3.972, 5.964, 4.793], [3.98, 4.085, 6.258], [6.036, 3.941, 7.464], [5.998, 5.89, 9.078], [3.849, 5.981, 10.45]]}}, "second_layer": {"material": "Si0.03125Ge0.96875", "cell": "one special quasirandom structure of 32 atoms, and 4 random cells of 256 for its edges", "unstrained_a_by_Vegards_law_A": 5.643, "mean_strain_in_plane_percent": 0.12, "strain_along_growth_axis_percent": -0.06, "mean_tensile_stress_in_plane_GPa": 0.1, "mean_bond_lengths_A": {"Ge–Ge": 2.447, "Si–Ge": 2.409}, "band_gap_eV": {"HSE06": 0.831, "HSE06 with spin–orbit coupling": 0.743}, "standard_errors_of_the_random_cells_mean_eV": {"valence_edge": 0.001, "conduction_edge": 0.001, "gap": 0.001}, "HSE06_valleys_above_conduction_edge_eV": {"L": [0.0, 0.0, 0.0, 0.0], "Γ": [0.13], "Δ": [0.21, 0.21, 0.2], "X": [0.39, 0.39, 0.39]}, "splitting_of_top_two_valence_bands_from_its_parents_under_this_strain_eV": 0.011, "small_cells_own_highest_level_above_the_valence_edge_eV": -0.0, "structure_before_relaxing": {"cell_A": [[7.99, 0.0, 0.0], [0.0, 7.99, 0.0], [0.0, 0.0, 11.273]], "symbols": ["Si", "Ge", "Ge", "Ge", "Ge", "Ge", "Ge", "Ge", "Ge", "Ge", "Ge", "Ge", "Ge", "Ge", "Ge", "Ge", "Ge", "Ge", "Ge", "Ge", "Ge", "Ge", "Ge", "Ge", "Ge", "Ge", "Ge", "Ge", "Ge", "Ge", "Ge", "Ge"], "positions_A": [[0.0, 0.0, 0.705], [1.998, 0.0, 2.114], [1.998, 1.998, 3.523], [0.0, 1.998, 4.932], [0.0, 0.0, 6.341], [1.998, 0.0, 7.75], [1.998, 1.998, 9.159], [0.0, 1.998, 10.568], [0.0, 3.995, 0.705], [1.998, 3.995, 2.114], [1.998, 5.993, 3.523], [0.0, 5.993, 4.932], [0.0, 3.995, 6.341], [1.998, 3.995, 7.75], [1.998, 5.993, 9.159], [0.0, 5.993, 10.568], [3.995, 0.0, 0.705], [5.993, 0.0, 2.114], [5.993, 1.998, 3.523], [3.995, 1.998, 4.932], [3.995, 0.0, 6.341], [5.993, 0.0, 7.75], [5.993, 1.998, 9.159], [3.995, 1.998, 10.568], [3.995, 3.995, 0.705], [5.993, 3.995, 2.114], [5.993, 5.993, 3.523], [3.995, 5.993, 4.932], [3.995, 3.995, 6.341], [5.993, 3.995, 7.75], [5.993, 5.993, 9.159], [3.995, 5.993, 10.568]]}, "structure_after_relaxing": {"cell_A": [[7.99, 0.0, 0.0], [0.0, 7.99, 0.0], [0.0, 0.0, 11.279]], "symbols": ["Si", "Ge", "Ge", "Ge", "Ge", "Ge", "Ge", "Ge", "Ge", "Ge", "Ge", "Ge", "Ge", "Ge", "Ge", "Ge", "Ge", "Ge", "Ge", "Ge", "Ge", "Ge", "Ge", "Ge", "Ge", "Ge", "Ge", "Ge", "Ge", "Ge", "Ge", "Ge"], "positions_A": [[-0.0, 0.0, 0.705], [1.97, -0.0, 2.092], [1.993, 1.993, 3.518], [0.0, 1.998, 4.934], [0.0, -0.0, 6.344], [1.998, 0.0, 7.755], [1.993, 1.993, 9.171], [0.0, 1.97, 10.597], [0.0, 3.995, 0.705], [1.997, 3.995, 2.115], [1.993, 5.998, 3.518], [-0.0, 5.993, 4.934], [-0.0, 3.995, 6.344], [1.993, 3.995, 7.761], [1.993, 5.997, 9.171], [-0.0, 6.021, 10.597], [3.995, -0.0, 0.705], [6.021, 0.0, 2.092], [5.997, 1.993, 3.518], [3.995, 1.993, 4.928], [3.995, 0.0, 6.344], [5.993, -0.0, 7.755], [5.998, 1.993, 9.171], [3.995, 1.997, 10.574], [3.995, 3.995, 0.705], [5.993, 3.995, 2.115], [5.997, 5.998, 3.518], [3.995, 5.997, 4.928], [3.995, 3.995, 6.344], [5.997, 3.995, 7.761], [5.998, 5.997, 9.171], [3.995, 5.993, 10.574]]}}, "superlattice_before_relaxing": {"cell_A": [[7.99, 0.0, 0.0], [0.0, 7.99, 0.0], [0.0, 0.0, 33.416]], "symbols": ["Si", "Si", "Si", "Si", "Si", "Si", "Si", "Si", "Si", "Si", "Si", "Si", "Si", "Si", "Si", "Si", "Si", "Si", "Si", "Sn", "Si", "Sn", "Si", "Sn", "Si", "Si", "Si", "Si", "Si", "Si", "Sn", "Si", "Si", "Si", "Si", "Si", "Si", "Si", "Si", "Si", "Si", "Si", "Si", "Sn", "Si", "Si", "Si", "Si", "Si", "Ge", "Ge", "Ge", "Ge", "Ge", "Ge", "Ge", "Ge", "Ge", "Ge", "Ge", "Ge", "Ge", "Ge", "Ge", "Ge", "Ge", "Ge", "Ge", "Ge", "Ge", "Ge", "Ge", "Ge", "Ge", "Ge", "Ge", "Ge", "Ge", "Ge", "Ge", "Si", "Ge", "Ge", "Ge", "Ge", "Ge", "Ge", "Ge", "Ge", "Ge", "Ge", "Ge", "Ge", "Ge", "Ge", "Ge"], "positions_A": [[0.022, 7.99, 0.688], [1.962, 7.974, 2.089], [1.883, 2.011, 3.317], [0.04, 2.011, 4.75], [0.131, 7.981, 6.032], [1.947, 7.951, 7.556], [1.886, 1.997, 8.835], [0.029, 2.025, 10.323], [0.043, 4.007, 0.712], [1.963, 4.008, 2.09], [1.976, 5.968, 3.437], [0.022, 5.975, 4.778], [0.025, 4.002, 6.128], [1.963, 4.027, 7.563], [1.967, 5.988, 8.972], [0.131, 5.984, 10.435], [3.975, 7.902, 0.812], [6.03, 7.953, 2.063], [6.11, 1.994, 3.343], [3.962, 2.007, 4.761], [3.849, 7.876, 6.164], [6.025, 0.069, 7.463], [6.119, 2.125, 8.925], [3.981, 2.018, 10.327], [3.96, 4.089, 0.838], [6.032, 4.03, 2.067], [6.016, 5.992, 3.465], [3.972, 5.964, 4.793], [3.98, 4.085, 6.258], [6.036, 3.941, 7.464], [5.998, 5.89, 9.078], [3.849, 5.981, 10.45], [0.022, 7.99, 11.687], [1.962, 7.974, 13.087], [1.883, 2.011, 14.315], [0.04, 2.011, 15.749], [0.043, 4.007, 11.711], [1.963, 4.008, 13.088], [1.976, 5.968, 14.436], [0.022, 5.975, 15.777], [3.975, 7.902, 11.811], [6.03, 7.953, 13.062], [6.11, 1.994, 14.342], [3.962, 2.007, 15.76], [3.96, 4.089, 11.837], [6.032, 4.03, 13.066], [6.016, 5.992, 14.463], [3.972, 5.964, 15.792], [0.0, 0.0, 17.203], [1.97, 7.99, 18.589], [1.993, 1.993, 20.016], [0.0, 1.998, 21.432], [0.0, 7.99, 22.842], [1.998, 0.0, 24.252], [1.993, 1.993, 25.668], [0.0, 1.97, 27.095], [0.0, 3.995, 17.203], [1.997, 3.995, 18.613], [1.993, 5.998, 20.016], [0.0, 5.993, 21.432], [7.99, 3.995, 22.842], [1.993, 3.995, 24.258], [1.993, 5.997, 25.668], [7.99, 6.021, 27.095], [3.995, 7.99, 17.203], [6.021, 0.0, 18.589], [5.997, 1.993, 20.016], [3.995, 1.993, 21.426], [3.995, 0.0, 22.842], [5.993, 0.0, 24.252], [5.998, 1.993, 25.668], [3.995, 1.997, 27.071], [3.995, 3.995, 17.203], [5.993, 3.995, 18.613], [5.997, 5.998, 20.016], [3.995, 5.997, 21.426], [3.995, 3.995, 22.842], [5.997, 3.995, 24.258], [5.998, 5.997, 25.668], [3.995, 5.993, 27.071], [0.0, 0.0, 28.482], [1.97, 7.99, 29.868], [1.993, 1.993, 31.295], [0.0, 1.998, 32.711], [0.0, 3.995, 28.482], [1.997, 3.995, 29.892], [1.993, 5.998, 31.295], [0.0, 5.993, 32.711], [3.995, 7.99, 28.482], [6.021, 0.0, 29.868], [5.997, 1.993, 31.295], [3.995, 1.993, 32.705], [3.995, 3.995, 28.482], [5.993, 3.995, 29.892], [5.997, 5.998, 31.295], [3.995, 5.997, 32.705]]}, "superlattice_after_relaxing": {"cell_A": [[7.99, 0.0, 0.0], [0.0, 7.99, 0.0], [0.0, 0.0, 33.416]], "symbols": ["Si", "Si", "Si", "Si", "Si", "Si", "Si", "Si", "Si", "Si", "Si", "Si", "Si", "Si", "Si", "Si", "Si", "Si", "Si", "Sn", "Si", "Sn", "Si", "Sn", "Si", "Si", "Si", "Si", "Si", "Si", "Sn", "Si", "Si", "Si", "Si", "Si", "Si", "Si", "Si", "Si", "Si", "Si", "Si", "Sn", "Si", "Si", "Si", "Si", "Si", "Ge", "Ge", "Ge", "Ge", "Ge", "Ge", "Ge", "Ge", "Ge", "Ge", "Ge", "Ge", "Ge", "Ge", "Ge", "Ge", "Ge", "Ge", "Ge", "Ge", "Ge", "Ge", "Ge", "Ge", "Ge", "Ge", "Ge", "Ge", "Ge", "Ge", "Ge", "Si", "Ge", "Ge", "Ge", "Ge", "Ge", "Ge", "Ge", "Ge", "Ge", "Ge", "Ge", "Ge", "Ge", "Ge", "Ge"], "positions_A": [[-0.005, 7.946, 0.724], [1.982, 7.954, 2.044], [1.881, 2.02, 3.245], [0.06, 2.013, 4.723], [0.142, 7.972, 5.996], [1.947, 7.948, 7.535], [1.884, 1.999, 8.81], [0.035, 2.032, 10.302], [-0.015, 4.026, 0.701], [1.984, 4.018, 1.985], [2.009, 5.952, 3.389], [0.03, 5.966, 4.722], [0.034, 4.005, 6.098], [1.962, 4.029, 7.543], [1.968, 5.986, 8.952], [0.14, 5.983, 10.42], [4.006, 7.984, 0.761], [6.015, 7.965, 2.077], [6.115, 1.992, 3.356], [3.943, 2.01, 4.731], [3.844, 7.879, 6.142], [6.03, 0.068, 7.436], [6.121, 2.128, 8.906], [3.975, 2.027, 10.311], [4.015, 3.99, 0.727], [6.013, 4.006, 2.067], [5.987, 5.984, 3.445], [3.969, 5.956, 4.787], [3.977, 4.078, 6.243], [6.04, 3.94, 7.44], [5.997, 5.887, 9.065], [3.84, 5.975, 10.441], [0.026, 7.998, 11.658], [1.955, 7.99, 13.074], [1.875, 1.985, 14.375], [-0.024, 1.968, 15.759], [0.057, 4.007, 11.705], [1.949, 4.006, 13.139], [1.96, 6.014, 14.451], [-0.009, 6.029, 15.795], [3.966, 7.906, 11.788], [6.031, 7.957, 13.016], [6.11, 1.995, 14.287], [4.015, 1.997, 15.755], [3.941, 4.09, 11.847], [6.039, 4.038, 13.035], [6.028, 6.005, 14.421], [4.0, 6.006, 15.736], [-0.015, 0.004, 17.137], [1.949, 7.972, 18.563], [1.997, 1.997, 19.976], [0.001, 2.0, 21.411], [0.001, 8.007, 22.859], [2.002, 0.005, 24.27], [1.997, 1.994, 25.697], [0.003, 1.969, 27.129], [-0.011, 3.996, 17.124], [1.974, 4.02, 18.582], [1.959, 5.999, 20.022], [0.003, 5.994, 21.478], [7.992, 3.982, 22.859], [1.997, 3.99, 24.276], [1.994, 5.996, 25.69], [7.993, 6.018, 27.129], [4.006, 7.871, 17.227], [6.038, -0.023, 18.587], [5.991, 1.998, 19.986], [3.992, 1.996, 21.41], [3.993, 0.002, 22.84], [5.989, 0.005, 24.268], [5.995, 1.993, 25.698], [3.994, 1.996, 27.105], [4.002, 4.125, 17.215], [6.013, 4.025, 18.599], [6.029, 5.998, 20.04], [3.99, 5.998, 21.412], [3.993, 3.996, 22.842], [5.994, 3.99, 24.275], [5.998, 5.996, 25.692], [3.995, 5.99, 27.106], [0.004, -0.001, 28.523], [1.973, 7.991, 29.922], [1.993, 1.985, 31.372], [-0.006, 1.986, 32.805], [0.004, 3.992, 28.531], [2.003, 3.988, 29.953], [2.006, 5.997, 31.353], [-0.012, 5.992, 32.738], [3.993, 7.992, 28.519], [6.019, 0.002, 29.906], [6.002, 1.981, 31.356], [4.006, 1.98, 32.789], [3.994, 3.988, 28.525], [5.991, 3.986, 29.943], [5.986, 6.001, 31.329], [4.01, 6.0, 32.785]]}, "run_times": ["r²SCAN+rVV10 relaxation of the 32-atom cell in our DFT code, 2 runs (32 atoms): 12 to 20 s each on 16 vCPUs (Intel Xeon).", "HSE06 levels of the 32-atom cell in our DFT code, 2 runs (32 atoms): 17 to 28 s each on 16 vCPUs (AMD EPYC, Intel Xeon).", "r²SCAN+rVV10 relaxation of a random cell of 256 atoms in our DFT code, 8 runs (256 atoms): 85 to 165 s each on 32 vCPUs (AMD EPYC, Intel Xeon).", "HSE06 levels of a random cell of 256 atoms in our DFT code, 7 runs (256 atoms): 14 to 26 s each on one H200.", "HSE06 levels of a random cell of 256 atoms in our DFT code (256 atoms): 18 s on one H100."]}